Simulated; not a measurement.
{"formula": "BiB3O6", "space_group": "C2", "property": "electric field gradients and quadrupole couplings", "method": {"name": "r²SCAN", "program": "dft", "known_error": "In our tests on 74 crystals, 83 quadrupole couplings of various elements lay typically 10% from the measured ones, and within 25% four times in five, though small ones can be far off."}, "notes": ["The gradients are for atoms at rest. Vzz is the tensor's principal value of largest size. A coupling is the size of eQVzz/h, for the isotope's tabulated quadrupole moment Q (Stone, IAEA, INDC(NDS)-0833, 2021, and for Bi arXiv:2503.19488). A site's number counts its element's sites in the structure's order. The gradients are calculated with harder PAW data than usual, which can change the gradients at elements other than Bi by about a tenth.", "Spin–orbit coupling is left out, which can move the gradients at and beside Bi. In our tests it moved some heavy elements' by next to nothing, and Bi's in Bi₂Se₃ by over half.", "The remaining notes are on the crystal's structure and ground state.", "A real form can lie above another if it is made at high pressure or temperature. DFT can also misrank two forms, as r²SCAN puts rutile above anatase, and hcp Co above bcc.", "With spin–orbit coupling a gap in r²SCAN is usually too narrow, so it needn't be nearer the real one than the gap without."], "caution": "Some of these results are doubtful; see the notes after them.", "values": {"sites": {"Bi": {"Vzz_1e21_V_per_m2": -54.2, "asymmetry": 0.67, "Vzz_axis": "along b", "isotope": "209Bi", "quadrupole_coupling_size_MHz": 553, "highest_NQR_line_MHz": 88.8}, "B1": {"Vzz_1e21_V_per_m2": -0.56, "asymmetry": 0.71, "isotope": "11B", "quadrupole_coupling_size_MHz": 0.552, "highest_NQR_line_MHz": 0.299}, "B2": {"Vzz_1e21_V_per_m2": 2.9, "asymmetry": 0.23, "isotope": "11B", "quadrupole_coupling_size_MHz": 2.84, "highest_NQR_line_MHz": 1.43}, "O1": {"Vzz_1e21_V_per_m2": 7.47, "asymmetry": 0.8, "isotope": "17O", "quadrupole_coupling_size_MHz": 4.62, "highest_NQR_line_MHz": 1.26}, "O2": {"Vzz_1e21_V_per_m2": 9.62, "asymmetry": 0.24, "isotope": "17O", "quadrupole_coupling_size_MHz": 5.95, "highest_NQR_line_MHz": 1.77}, "O3": {"Vzz_1e21_V_per_m2": 7.07, "asymmetry": 0.24, "isotope": "17O", "quadrupole_coupling_size_MHz": 4.38, "highest_NQR_line_MHz": 1.3}}}, "structure": {"cell": {"a": 7.089, "b": 5.08, "c": 6.546, "beta": 105.25}, "sites": [["Bi", "2a", 0, 0, 0], ["B", "2b", 0, 0.7147, 0.5], ["B", "4c", 0.2485, 0.5587, 0.3051], ["O", "4c", 0.0928, 0.8896, 0.6829], ["O", "4c", 0.1478, 0.549, 0.452], ["O", "4c", 0.2084, 0.7035, 0.1227]], "relaxed_in": "r²SCAN", "starting_structure": "a calculated one from the Materials Project"}, "ground_state": {"method": "r²SCAN", "program": "dft", "energy_above_hull_meV_per_atom": 12, "magnetic_order": "none"}, "notes_on_the_results": {"notes": ["By Löwdin's projections, Bi's p orbital along the axis of Vzz holds 0.61 electrons, and the two across it 0.45 each on average. These counts move charge from anions to cations, so they compare only between sites with like neighbours, and to about 0.03 electron. In our tests an imbalance of under 0.2 electron followed the gradient poorly.", "Where the asymmetry is near 1, Vzz's sign and axis say little.", "The remaining notes are on the crystal's structure and ground state.", "The crystal's relaxation began in space group P1 with 10 atoms in the primitive cell, and ended within 0.03 Å of the higher symmetry of space group C2.", "The crystal lies 12 meV per atom above another structure of this formula, one from the Materials Project in space group Pca2_1.", "Without spin–orbit coupling, a wide gap in r²SCAN of an oxide of Bi is typically within about 10% of the measured edge of absorption."]}, "run_times": {"this_property": ["r²SCAN single point with electric field gradients (10 atoms, 360 k-points, 800 eV cutoff): 15 s on 16 vCPUs (AMD EPYC).", "r²SCAN single point (10 atoms, 360 k-points): 11 s on 16 vCPUs (AMD EPYC).", "Together these used 6.9 vCPU-minutes."]}}